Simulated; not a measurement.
{"formula": "C9H14AgN5S3", "space_group": "P6_3/m", "property": "spin–orbit splittings at the band edges", "method": {"name": "r²SCAN with spin–orbit coupling", "program": "dft", "known_error": "In our tests on 11 semiconductors with no atom heavier than tellurium, r²SCAN's split-off energies were typically 5% under the measured ones (in Carrier and Wei, arXiv:cond-mat/0403409), while its gaps are usually too narrow, and its spin splittings have had only one test against measurement (Sakano et al., arXiv:1205.3005)."}, "notes": ["The bands, and so the gap, were made self-consistent with spin–orbit coupling, with no atom moved.", "The crystal has an inversion, which with time reversal keeps every level twofold, so no band's spins are split.", "The remaining notes are on the crystal's structure and ground state.", "r²SCAN+rVV10 puts Cu's and Ag's filled d levels too high, so such a compound's gap is typically 0.6 to 1.1 eV too narrow, and can close."], "values": {"r²SCAN_gap_without_the_coupling_eV": 3.45, "r²SCAN_gap_with_the_coupling_eV": 3.41, "valence_top_at": "Γ", "conduction_bottom_at": "Γ", "valence_spin_splitting_meV": 0, "valence_spin_splitting_coefficient_α_eV_Å": 0, "conduction_spin_splitting_meV": 0, "conduction_spin_splitting_coefficient_α_eV_Å": 0}, "structure": {"cell": {"a": 10.066, "c": 7.117}, "sites": [["Ag", "2b", 0, 0, 0], ["C", "6h", 0.1767, 0.3563, 0.25], ["C", "12i", 0.1761, 0.6236, 0.6425], ["N", "4f", "1/3", "2/3", 0.5752], ["N", "6h", 0.1549, 0.4607, 0.25], ["H", "4f", "1/3", "2/3", 0.0699], ["H", "12i", 0.0984, 0.5102, 0.5866], ["H", "12i", 0.148, 0.7066, 0.5847], ["S", "6h", 0.0027, 0.7903, 0.25]], "relaxed_in": "r²SCAN+rVV10", "starting_structure": "a measured one from the Crystallography Open Database"}, "ground_state": {"method": "r²SCAN+rVV10", "program": "dft", "energy_above_hull_meV_per_atom": 196, "magnetic_order": "none"}, "notes_on_the_results": {"notes": ["Without the coupling, neither edge is a threefold level that lies clear of the other bands, so no split-off energy is given."]}, "run_times": {"this_property": ["r²SCAN single point, 2 runs (64 atoms): 11 s (36 k-points) and 13 s (96 k-points) on 16 vCPUs (AMD EPYC).", "r²SCAN single point with band energies, 2 runs (64 atoms, 36 k-points): 7 s (bands at 3 k-points) and 20 s (bands at 28 k-points) on 16 vCPUs (AMD EPYC).", "r²SCAN+SOC single point with band energies (64 atoms, 36 k-points, with a search for the band edges over many further k-points): 35 s on 16 vCPUs (AMD EPYC).", "Together these used 23 vCPU-minutes."]}}